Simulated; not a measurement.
{"formula": "Ta4Rh5Ga", "space_group": "Pmmm", "property": "optical response and colour of a metal", "method": {"name": "r²SCAN", "program": "dft", "known_error": "In our tests on 21 metals, its reflectance near 633 nm missed the measured one by 4 percentage points in the median, but by 19 to 28 in copper, TiN and AuAl₂, and in an earlier test by 38 in VN."}, "notes": ["The spectrum is that of independent particles, without local fields or spin–orbit coupling. The free electrons' damping isn't calculated, but taken as 0.1 eV. The transitions between bands are smeared by 0.1 eV, and their lifetimes, which would smooth peaks and dips, are left out.", "A reflectance is a flat surface's at normal incidence, and the colour is that of its mirror reflection in daylight. They and ε are means over polarisations. The film is free-standing and has that mean ε, and the sunlight is AM1.5G. The sphere is far smaller than the wavelength, and a value for a range is a mean over photon energy.", "The lowest plasmon is taken as the first energy at which ε₁ rises through zero with an ε₂ under 2, or under 5 if that zero is sharp. The strongest peak of energy loss can lie far higher. Over 8 eV ε₁ often grazes zero, so the plasmon can be many eV wide, and another zero could have counted. Its energy hasn't been tested against measurement."], "values": {"unscreened_plasma_energy_of_free_electrons_eV": 5.56, "least_unscreened_plasma_energy_over_polarisations_eV": 3.11, "polarisation_of_plasmon_and_onset": "along a", "lowest_plasmon_eV": 10.4, "interband_onset_eV": null, "reflectance_percent": {"450 nm": 54, "550 nm": 55, "633 nm": 56, "650 nm": 56}, "permittivity_at_633_nm": {"ε1": 1.3, "ε2": 25}, "interband_ε2": {"0.5 eV": 73, "0.75 eV": 47, "1 eV": 33, "1.25 eV": 23, "1.5 eV": 23, "2 eV": 24, "3 eV": 18, "5 eV": 13}, "colour_CIELAB": {"L*": 79, "a*": 1, "b*": 1, "C*": 1}, "sunlight_absorbed_by_an_opaque_piece_percent": 38, "daylight_through_a_10_nm_film_percent": 19, "width_of_hyperbolic_range_eV": 0.0, "absorption_of_a_small_sphere_in_water_um2_per_um3": {"400 to 700 nm": 12, "700 to 1350 nm": 5.3}, "mean_interband_ε2_from_800_to_2500_nm": 36}, "structure": {"cell": {"a": 2.852, "b": 3.739, "c": 14.358}, "sites": [["Ta", "2q", 0, 0, 0.0996], ["Ta", "2q", 0, 0, 0.3036], ["Rh", "1f", 0.5, 0.5, 0], ["Rh", "2t", 0.5, 0.5, 0.202], ["Rh", "2t", 0.5, 0.5, 0.4045], ["Ga", "1c", 0, 0, 0.5]], "relaxed_in": "r²SCAN", "starting_structure": "a calculated one from the Alexandria database"}, "ground_state": {"method": "r²SCAN", "program": "dft", "energy_above_hull_meV_per_atom": 70, "magnetic_order": "none"}, "notes_on_the_results": {"notes": ["The free electrons' plasma energy is 5.56 eV (6.7 along a, 6.1 along b and 3.1 along c). The plasmon is given for light polarised along a, where the crystal conducts best. That polarisation's ε₁ first rises through zero at 1.55 eV, but with an ε₂ of 21 that is too damped to count as a plasmon. The lowest zero that is sharp, or has little loss, is the plasmon at 10.40 eV.", "For light polarised along a, the ε₂ of the transitions between bands is already over 1 at 0.3 eV, the lowest energy that is looked at, so no onset is given. A clear window, in which it stays under 1 just above the plasmon, is looked for only where the plasmon lies under 5 eV.", "At 633 nm, by axis, ε is −0.47 + 27i along a, 1.6 + 17i along b and 2.8 + 31i along c. Depending on the polarisation, it reflects 59% along a, 49% along b and 59% along c, a contrast of 10 points.", "The absorption of a small sphere of it in water has no strong, clear peak between 0.5 and 5 eV, but rises to 43 μm² per μm³ by 5 eV. The sphere's plasmon needs ε₁ near −3.5 and a small ε₂.", "From 1.93 eV to 4.72 eV, ε₁ is negative for one polarisation and positive for another, and that is the widest of several such stretches. But to count as hyperbolic it has to be larger in size than ε₂ in both, and no such range is 0.05 eV wide. Within that stretch it comes nearest at 3.88 eV, where ε is −1.5 + 14i along a, 4.5 + 14i along b and −3.1 + 14i along c."]}, "run_times": {"this_property": ["r²SCAN single point with independent-particle optics (10 atoms, 396 k-points, 198-point k-mesh for the optics, 172 bands, k·p interpolation between the k-points): 3.2 min on 4 vCPUs (AMD EPYC)."]}}